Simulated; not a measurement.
{"formula": "AlSiO3(OH)", "space_group": "P2_1/c", "property": "band gap under pressure", "method": {"name": "r²SCAN, from cells of slightly less and more volume with the shape and atoms relaxed, at 0 K", "program": "dft", "known_error": "In our tests of r²SCAN on nine mostly stiff crystals without moments, the gap's dE/d ln V was on average 1.0 eV from the measured one and its dE/dP 7 meV per GPa, though a soft crystal's error per GPa can be many times that."}, "notes": ["The remaining notes are on the crystal's structure and ground state.", "The measured crystal that matches it was made under high pressure, and may be only metastable at normal pressure.", "The gap in r²SCAN is typically 20 to 30% too narrow, by our tests."], "caution": "Some of these results are doubtful; see the notes after them.", "structure": {"cell": {"a": 7.002, "b": 4.373, "c": 9.185, "beta": 129.99}, "sites": [["Al", "4e", 0.1397, 0.029, 0.4353], ["H", "4e", 0.1373, 0.5359, 0.6878], ["Si", "4e", 0.4076, 0.0265, 0.8199], ["O", "4e", 0.1307, 0.7037, 0.7592], ["O", "4e", 0.1376, 0.1945, 0.6243], ["O", "4e", 0.3734, 0.1886, 0.9796], ["O", "4e", 0.3938, 0.7007, 0.1535]], "relaxed_in": "r²SCAN", "starting_structure": "a measured one from the Crystallography Open Database"}, "values": {"gap_slope_with_pressure_meV_per_GPa": null, "gap_slope_with_log_volume_eV": null, "least_direct_gap_slope_with_log_volume_eV": null, "hydrostatic_bulk_modulus_GPa": 111}, "ground_state": {"method": "r²SCAN", "program": "dft", "energy_above_hull_meV_per_atom": 63, "band_gap_eV": 6.9, "magnetic_order": "none"}, "notes_on_the_results": {"notes": ["With 2% less and more volume (steps of 0.02 in ln V), and the shape and atoms relaxed, the pressure changes by +2.85 and −1.59 GPa, which is a bulk modulus of 111 GPa. Each 1% of volume changes a by 0.48%, b by 0.59% and c by 0.05%, and the angles too.", "The r²SCAN gap changes by +155 meV when squeezed and by −132 meV when stretched. Those make no single slope. The squeezed side alone gives a dE/d ln V of −7.77 eV and the stretched side −6.62, and neither counts as a result.", "The least direct gap changes by +155 meV when squeezed and by −132 meV when stretched. Those make no single slope. The squeezed side alone gives a dE/d ln V of −7.77 eV and the stretched side −6.62, and neither counts as a result."]}, "run_times": {"this_property": ["r²SCAN relaxation in a fixed cell, 9 runs (28 atoms, 192 k-points): from 14 s (1 step) to 39 s (7 steps) on 16 vCPUs (AMD EPYC), summing to 3.6 min.", "r²SCAN single point with band energies, 3 runs (28 atoms, 48 k-points): from 4 s (bands at 44 k-points) to 9 s (bands at 60 k-points) on 16 vCPUs (AMD EPYC), summing to 20 s.", "Together these used 64 vCPU-minutes."]}}